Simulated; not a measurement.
{"formula": "Sc4Ag2AuIn", "space_group": "R-3m", "property": "relaxed structure and formation energy", "method": {"name": "r²SCAN", "program": "our DFT code", "known_error": "On alloys and other crystals with few anions or none in our tests, it missed measured formation enthalpies by 0.05 eV per atom and volumes by 1.5% on average. Its competing phases and elements may have used any of our builds. Put on one zero, their energies agreed within 0.13 meV per atom in nine of ten, but about one magnetic run in fifty ended in another state."}, "notes": ["A learned potential took the relaxation's first steps, and DFT finished it. No distortion of lower symmetry was looked for, except any that an order of spins or orbitals brings, so the crystal may be unstable against one.", "The values with spin–orbit coupling rest on a further run, with no atom moved. All the others leave it out. In our tests on six compounds, our DFT code and VASP differed by 0.01 eV per atom on average in the coupling's effect on the formation energy.", "The hull is built from a list of measured and predicted phases of these elements, in the same method. Most of those were relaxed by a learned potential and then loosely by DFT, which in a few left the potential's cell as it was.", "In our tests the cohesive energies of 22 transition metals missed by 0.4 eV per atom on average, and a compound carries its elements' errors in proportion.", "The states at the Fermi level are averaged over about 0.1 eV.", "A label such as Sc1 counts that element's sites, in the structure's order.", "The formation energy is relative to hcp Sc (ferromagnetic in r²SCAN, unlike the real metal; the moments lower that metal by about 40 meV per Sc atom), fcc Ag, fcc Au and tetragonal In.", "Our list of phases has no other structure of this formula, so none was compared."], "structure": {"cell": {"a": 4.87, "c": 23.8}, "sites": [["Sc", "6c", 0, 0, 0.1191], ["Sc", "6c", 0, 0, 0.3702], ["Ag", "6c", 0, 0, 0.2434], ["Au", "3a", 0, 0, 0], ["In", "3b", 0, 0, 0.5]], "relaxed_in": "r²SCAN", "before_relaxation": {"source": "a calculated one from the Alexandria database", "space_group": "R-3m", "cell": {"a": 4.895, "c": 23.93}, "sites": [["Sc", "6c", 0, 0, 0.1195], ["Sc", "6c", 0, 0, 0.3704], ["Ag", "6c", 0, 0, 0.244], ["Au", "3a", 0, 0, 0], ["In", "3b", 0, 0, 0.5]]}}, "values": {"formation_energy_eV_per_atom": -0.507, "energy_above_hull_meV_per_atom": 9, "cohesive_energy_eV_per_atom": 3.97, "band_gap_eV": 0.0, "states_at_fermi_level_per_eV_per_atom": 0.69, "unenhanced_sommerfeld_coefficient_mJ_per_K2_per_mol_of_atoms": 1.62, "density_g_per_cm3": 7.21, "volume_Å3_per_atom": 20.37, "magnetic_order": "none", "formation_energy_with_spin_orbit_eV_per_atom": -0.522, "band_gap_with_spin_orbit_eV": 0.0, "states_at_fermi_level_with_spin_orbit_per_eV_per_atom": 0.68, "dimensions_of_bonding": 3, "is_polar": false, "nearest_neighbours_Å": {"Sc–Au": 2.83, "Sc–Ag": 2.9, "Sc–In": 3.03}, "neighbours": {"Sc1": "1 Au at 2.83 Å, 4 Ag (3 at 2.90 and 1 at 2.96 Å), 3 In at 3.03 Å and 6 Sc (3 at 3.43 and 3 at 3.61 Å)", "Sc2": "3 Au at 2.95 Å, 4 Ag (1 at 3.02 and 3 at 3.08 Å), 1 In at 3.09 Å and 6 Sc (3 at 3.31 and 3 at 3.43 Å)", "Ag": "8 Sc at 2.90 to 3.08 Å and 3 In at 3.35 Å", "Au": "8 Sc (2 at 2.83 and 6 at 2.95 Å) [cube]", "In": "8 Sc (6 at 3.03 and 2 at 3.09 Å) and 6 Ag at 3.35 Å"}, "shortest_distances_of_other_pairs_Å": {"Ag–Au": 3.53}, "lowest_mixture_of_other_formulas": [{"formula": "ScAg2", "space_group": "I4/mmm", "share_of_atoms": 0.375, "formation_energy_eV_per_atom": -0.292, "structure_is_from": "the Materials Project"}, {"formula": "Sc2Au", "space_group": "Pnma", "share_of_atoms": 0.375, "formation_energy_eV_per_atom": -0.715, "structure_is_from": "the Materials Project"}, {"formula": "ScIn", "space_group": "P4/mmm", "share_of_atoms": 0.25, "formation_energy_eV_per_atom": -0.556, "structure_is_from": "the Materials Project"}], "energy_above_that_mixture_meV_per_atom": 9}, "notes_on_the_results": {"notes": ["No lower state came from starting with parallel or opposed spins."]}, "run_times": {"relaxation_and_ground_state": ["The learned potential PET-MAD, first guess at the structure, which DFT may not use (8 atoms): 11 s on 4 vCPUs (AMD EPYC).", "Our DFT code, r²SCAN single point, 11 runs: from 7 s (8 atoms, 196 k-points, light settings) to 45 s (16 atoms, 98 k-points, spin-polarised, light settings) on 4 vCPUs (Intel Xeon), summing to 3.5 min.", "Our DFT code, r²SCAN relaxation (8 atoms, 256 k-points, 5 steps): 23 s on 4 vCPUs (Intel Xeon).", "Our DFT code, r²SCAN single point with band energies (8 atoms, 256 k-points, bands at 154 k-points): 8 s on 16 vCPUs (Intel Xeon).", "Our DFT code, r²SCAN single point with density of states (8 atoms, 108 k-points, 864-point k-mesh for the density of states): 17 s on 4 vCPUs (Intel Xeon).", "Our DFT code, r²SCAN+SOC single point with density of states (8 atoms, 108 k-points, 864-point k-mesh for the density of states): 22 s on 16 vCPUs (Intel Xeon).", "Together these used 25 vCPU-minutes."]}}